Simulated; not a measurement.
{"formula": "GeSe", "space_group": "Pnma", "property": "point defect", "of": {"defect": "Ge vacancy"}, "method": {"name": "HSE06 supercell at one k-point, with the atoms relaxed from where r²SCAN+rVV10 left them after a search in PBEsol, and corrected for its size", "program": "VASP 6.6.1, with our DFT code for the band gap and the permittivities, and pydefect 0.10.1 for the correction", "known_error": "This sort of defect wasn't checked systematically, but donors' levels deeper than 0.1 eV were 0.3 eV from measured ones on average, and anion vacancies' 0.5 eV; those tests had no relaxation in the hybrid."}, "notes": ["Charges from +2 to −2 were calculated, in a supercell of 48 atoms whose images lie 9.9 Å apart. There, at one mean-value k-point, away from Γ, VASP relaxed 27 defect structures with PBEsol, and then, with r²SCAN+rVV10, the best at each charge that the defect held. A relaxation stops, often at its first step in the second functional, once it is predicted to gain under 4 meV more in the first or 8 meV in the second, and that gain is counted. One that runs out of steps may have up to 50 meV left. The size correction (after Kumagai and Oba) uses a static permittivity of 17 to 22 by axis.", "Only the nearest neighbours are listed, so longer bonds may be left out.", "The remaining notes are on the crystal's structure and ground state.", "A real form can lie above another if it is made at high pressure or temperature. DFT can also misrank two forms, as r²SCAN puts rutile above anatase, and hcp Co above bcc."], "caution": "Some of these results are doubtful; see the notes after them.", "values": {"host_band_gap_eV": 1.36, "stable_charges": [0, -1, -2], "transition_levels": [{"charges": "0/-1", "above_valence_band_eV": null, "below_conduction_band_eV": null}, {"charges": "-1/-2", "above_valence_band_eV": null, "below_conduction_band_eV": null}]}, "structure": {"cell": {"a": 10.957, "b": 3.798, "c": 4.547}, "sites": [["Ge", "4c", 0.1242, 0.25, 0.1164], ["Se", "4c", 0.3518, 0.25, 0.9896]], "relaxed_in": "r²SCAN+rVV10", "starting_structure": "a measured one from the Crystallography Open Database"}, "ground_state": {"method": "r²SCAN+rVV10", "program": "our DFT code", "energy_above_hull_meV_per_atom": 29, "magnetic_order": "none"}, "notes_on_the_results": {"notes": ["VASP then relaxed the perfect cell and five of the defect's structures in HSE06, on the same lattice but without dispersion forces. The perfect cell's atoms moved by up to 0.02 Å, which gained 0.01 eV, and the defect's structures were given the same moves beforehand. The valence-band top is the perfect cell's highest level, moved by r²SCAN's step from its k-point to the true top, and the gap of 1.4 eV is HSE06's by our DFT code.", "A carrier is widely spread in the hybrid. In so small a cell its exchange with itself and the size correction then make its level too deep, so that isn't settled. In our tests such acceptors came out 0.15 to 0.35 eV deeper than measured.", "With r²SCAN+rVV10, VASP also ran the states that are stable or nearly so in a larger supercell, of 96 atoms whose images lie 14.2 Å apart, but at a charge of 0, a carrier that was held in the first cell didn't stay localised there. So they all keep the first cell's energies, of which that state's is less sure than usual.", "As the Fermi level rises through the gap, the defect's charge goes from 0 to −1, then −2. (0/−1) isn't settled, and came out 0.25 eV above the valence-band top and 1.11 eV below the conduction-band bottom. (−1/−2) isn't settled, and came out 0.44 eV above the valence-band top and 0.92 eV below the conduction-band bottom. No positive state was found to be stable in the gap (though the crossing (+2/0) lies only 0.02 eV inside the valence band).", "Counting from the valence-band top, the study from r²SCAN+rVV10's energies, in the same gap, has (0/−1) at 0.21 eV; (−1/−2) at 0.33 eV.", "At a charge of −2, its 3 nearest Se (at first 2.55 Å away) move by up to 0.1 Å outwards and 0.2 Å inwards. At a charge of −1, with one unpaired electron and 32% of the atoms' spin on three Se, its 3 nearest Se (at first 2.55 Å away) move by up to 0.1 Å outwards and 0.3 Å inwards. At a charge of 0, its 3 nearest Se (at first 2.55 Å away) move by up to 0.2 Å outwards and 0.4 Å inwards, and two Se have formed a bond of 2.48 Å.", "At a charge of +2 it can rearrange, but the best such structure that was found misses being stable by 0.03 eV where it comes nearest: one Se atom nearby moves 2.3 Å, into the empty site, and then has 2 Se at 2.36 Å.", "The defect's own relaxation in HSE06 gained 0.02 eV at +2, 0.03 eV at +1, 0.07 eV at 0, 0.02 eV at −1 and 0.02 eV at −2. At a charge of −1 a carrier has a wide orbital, which in so small a cell gains up to 0.12 eV too much by exchange with itself, so it may be bound that much less.", "The following capture's numbers are only for information, and aren't settled, since its level isn't. At a charge of −1 the defect can capture an electron from the conduction-band bottom, which frees 0.92 eV. The atoms then move, by 3.3 amu^½ Å in mass-weighted distance, and give 0.11 eV to phonons, so the emission peaks at 0.81 eV. Of that relaxation, 0.05 eV is the correction for the cell's size, mostly for the ions' polarisation beyond it. The motion and its forces are only those within the cell. They relax too little within the cell for the phonons' energy to be told from noise, but by a classical estimate the band is 0.18 eV wide at half its height at 300 K. As it came, that energy is 16 meV, for a Huang–Rhys factor of 7.0, which is only for information. The two states' parabolas cross 1.5 eV up, which is the classical barrier to capture without light. Any error in HSE06's gap passes into these energies.", "At a charge of +2 at least one starting structure didn't settle, or rearranged the whole cell, and is left out. At a charge of 0 or above, the vacancy's holes can bond the anions around it in many ways. So further starting structures brought those anions together, or moved one towards the empty site. The most promising new structures, if any, were also relaxed in r²SCAN+rVV10, and count where it finds them clearly lower. A still lower one isn't ruled out.", "The remaining notes are on the crystal's structure and ground state.", "The crystal lies 29 meV per atom above another structure of this formula, one from Alexandria in space group R-3m.", "At its size, the gap in r²SCAN+rVV10 is typically 20 to 40% too narrow, by our tests, and can be under half the real one."]}, "run_times": {"this_property": ["Our DFT code, r²SCAN single point, 2 runs (8 atoms): 8 s (60 k-points) and 13 s (210 k-points) on 4 vCPUs (AMD EPYC).", "Our DFT code, r²SCAN single point with band energies, 3 runs (8 atoms): from 5 s (120 k-points, bands at 4 k-points) to 14 s (60 k-points, bands at 84 k-points) on 4 vCPUs (AMD EPYC), summing to 28 s.", "Our DFT code, HSE06 single point with band energies (8 atoms, 108 k-points, bands at 6 k-points): 1.9 min on 16 vCPUs (AMD EPYC).", "Our DFT code, r²SCAN DFPT Γ-point phonons, permittivity and Born charges with their ground state (8 atoms, 120 k-points, 576-point k-mesh for the density and further k-points of its own for the field's response): 93 s on 16 vCPUs (AMD EPYC).", "pydefect, finite-size charge corrections, 30 runs: 2 to 3 s each on 4 vCPUs (AMD EPYC), summing to 62 s.", "Its runs, timed or not, include those on the perfect crystal, and the semilocal search for the defect's structures."]}}